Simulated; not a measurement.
{"material": "amorphous Si₆₂La₃₀Ta₈ oxide", "family": "silicate, aluminate and oxynitride glasses", "design": {"Al": 0, "Mg": 0, "Sr": 0, "La": 30, "Y": 0, "Sc": 0, "Ta": 8, "Ti": 0, "nitrogen": 0}, "nominal_atomic_percent": {"Si": 21.45, "La": 10.38, "Ta": 2.77, "O": 65.4}, "method": "A learned potential (a NEP fitted to r²SCAN) cooled 16 melts of about 400 atoms from 3812 K at 7 K/ps in LAMMPS. Anions were kept from pairing in the melts, and any percentage of N in the name is of the anions. The densities and neighbours are the potential's, at 300 K, over the 16 that stayed amorphous. The mean coordination counts the anions around a cation, which lie within 3.2 Å of La, 2.1 Å of Si and 2.6 Å of Ta. The neighbours are counted in the same way. The rest are means over small cells, which the potential quenched faster. r²SCAN in the DFT code relaxed the atoms without spin, in a cell whose volume the potential had set, and HSE06 was run on the result. A gap lies between a cell's highest filled and lowest empty levels at Γ, so tail and defect states count. The formation energy is from the elements' crystals and O₂ and N₂ molecules, with no correction. The quench is many orders of magnitude faster than any real melt's, and the glass has no hydrogen or pores, so a deposited film may be denser or lighter. This composition may crystallise or unmix when it is really melted.", "check_against_measurements": {"summary": "This method's density was compared with 56 measurements on bulk silicate, aluminate and oxynitride glasses, of which 23 were new after the potential's last refit. It was 4% low on average and 11% low at worst, in the only glass with Ta, and a change between two glasses was off by 3.7% (root mean square). Only one glass had Ti, and every one with nitrogen also had Mg, Sr, Sc, Y or La. The number density is the same quantity over the known mean mass, so it has the same errors. No deposited film was compared, and nor was any gap, formation energy or coordination number.", "properties": {"density": {"bar": "met", "least_change_taken_as_resolved": "8%"}, "number density": {"bar": "met", "least_change_taken_as_resolved": "8%"}}}, "density_g_per_cm3": {"mean": 3.992, "standard_error": 0.016}, "atoms_per_nm3": {"mean": 66.972, "standard_error": 0.238}, "mean_coordination": {"mean": 5.012, "standard_error": 0.011}, "formation_energy_ev_per_atom": {"mean": -3.173, "standard_error": 0.009}, "r2scan_gap_ev": {"mean": 4.358, "standard_error": 0.075}, "hse06_gap_ev": {"mean": 5.574, "standard_error": 0.109}, "each_glass_density_g_per_cm3": [3.996, 4.038, 4.039, 4.015, 3.895, 4.008, 4.021, 3.934, 3.905, 4.114, 3.925, 4.042, 4.031, 3.886, 3.994, 4.032], "neighbours": {"La": {"O": {"number": 6.965, "distance_angstrom": 2.565}}, "Si": {"O": {"number": 4.004, "distance_angstrom": 1.631}}, "Ta": {"O": {"number": 5.514, "distance_angstrom": 1.985}}}, "small_cells": {"asked": 6, "relaxed": 6, "with_hse06": 6, "whose_relaxation_ended_early": 0, "with_crystalline_order": 0}, "run_times": ["a learned potential's quench at 7 K/ps in LAMMPS, 4 melts to a run, 4 runs (396 to 404 atoms): 4,295 to 4,562 s each on 4 vCPUs (AMD EPYC, Intel Xeon).", "a learned potential's quench of 6 small cells in LAMMPS (78 atoms): 255 s on 4 vCPUs (AMD EPYC).", "r²SCAN relaxation, 6 runs (78 to 81 atoms): 31 to 91 s each on 16 vCPUs (AMD EPYC, Intel Xeon).", "r²SCAN single point, 6 runs (78 to 81 atoms): 6 to 22 s each on 16 vCPUs (AMD EPYC, Intel Xeon).", "HSE06 single point, 6 runs (78 to 81 atoms): 14 to 34 s each on 16 vCPUs (AMD EPYC, Intel Xeon)."]}